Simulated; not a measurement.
{"series": "Sb in place of P at the dislocations of InP", "what_changes": "the dislocation", "about": "These values are gathered from the members' own records, and the series may have further members that aren't given here. A pair of members is compared in the methods that have both. The methods disagree on it if two put it in opposite orders, each by more than any stated margin, and it's otherwise too close to tell if one is within that margin. Signs are counted likewise. A percentage is null where the mean size is within the margin. Agreement between methods doesn't show that they're right.", "quantities": [{"quantity": "the binding energy at the best place found, with the Fermi level at mid-gap unless a note says otherwise, in eV (positive for attraction)", "methods_and_checks": ["Plane-wave PAW DFT, on periodic arrays of dislocations 1 to 4 nm apart. r²SCAN relaxed the structures, and the other methods are single points. This kind of calculation missed its small check against measurements. In Si, r²SCAN binds neutral O 44% and neutral B 90% more strongly than measured, and neutral Au 53% more weakly, though measurements average over sites. A weaker check of sites, mostly against images of nitride alloys, passed with 9 of 10: in eight cases in GaN, AlN and diamond (four from one experiment) r²SCAN puts the solute on the observed side of the core, as its size alone would, and in GaN it picks the dislocation that gathers more Al, but not the one that gathers more Mg. Binding energies in other hosts, and the charge levels, are unchecked."], "members": [{"member": "30° Shockley partial (In core)", "note": "Its Fermi level is 65% of the way up the gap.", "r²SCAN": 0.33, "HSE06": 0.33, "dielectric-dependent r²SCAN hybrid": 0.34}, {"member": "30° Shockley partial (P core)", "r²SCAN": 0.27, "HSE06": 0.27, "dielectric-dependent r²SCAN hybrid": 0.28}, {"member": "90° Shockley partial (In core; double period)", "note": "Its charge is +2 at the core and 0 in the perfect crystal. Its Fermi level is 64% of the way up the gap. Its record lists other doubts."}, {"member": "90° Shockley partial (P core; double period)", "r²SCAN": 0.39, "HSE06": 0.4, "dielectric-dependent r²SCAN hybrid": 0.4}, {"member": "perfect 60° dislocation (In core)", "r²SCAN": 0.75, "HSE06": 0.76, "dielectric-dependent r²SCAN hybrid": 0.77}, {"member": "perfect 60° dislocation (P core)", "note": "Its charge is +2 at the core and 0 in the perfect crystal. Its Fermi level is 63% of the way up the gap. Its record lists doubts."}, {"member": "Lomer edge dislocation (In core)", "note": "Its record lists doubts.", "r²SCAN": 1.02, "HSE06": 1.02, "dielectric-dependent r²SCAN hybrid": 1.04}, {"member": "Lomer edge dislocation (P core)", "note": "Its record lists doubts.", "r²SCAN": 0.46, "HSE06": 0.47, "dielectric-dependent r²SCAN hybrid": 0.48}, {"member": "perfect screw dislocation (glide set)", "HSE06": 0.32, "dielectric-dependent r²SCAN hybrid": 0.32}]}]}